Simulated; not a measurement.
{"material": "amorphous Hf₀.₉Al₀.₁O₁.₉₅ on GaN", "family": "amorphous insulators on GaN and silicon carbide", "design": {"channel": "GaN", "host": "Hf", "guest": "Al", "share": 0.1, "nitrogen": 0}, "what": "one cell of amorphous Hf₀.₉Al₀.₁O₁.₉₅", "formula": "Al4Hf31O68", "method": "Quenched from the melt with the learned potential PET-MAD, which also gave the vibrations, and relaxed with its cell in r²SCAN (our DFT code). The gap with vibrations is from one snapshot, so its difference from the gap at rest is noisy. A gap is at Γ. It passes over one filled level for every 20 anions, and up to as many empty ones that are spread over fewer than ten atoms. The optical permittivity is from r²SCAN in VASP.", "check_against_measurements": {"summary": "Barriers for holes were compared with 18 photoemission values from three groups, mostly of simple oxides on GaN. A change of insulator within one group's values was 0.63 eV off, against 1.03 eV for predicting no change, but among the metal oxides alone it was hardly better than predicting no change. Barriers for electrons failed the same check (1.6 eV off, no better than no change), and oxynitrides, the interface's own dipole and the other properties are unchecked.", "properties": {"barrier for holes": {"bar": "missed, with an error in a change of 0.63 eV, where 0.5 was allowed and predicting no change gives 1.03", "least_change_taken_as_resolved": "0.65 eV"}}, "failed": {"barrier for electrons": "an error in a change of 1.63 eV, against a bar of 0.50 and 1.60 for predicting no change"}}, "known_limit": "Against 12 measured cases on GaN and SiC, ten of this method's conduction edges were within about 0.8 eV, as often high as low. MgO's was about 3 eV too low, and that of an oxide of Al and Ti 1.5 eV too high. So a change in the barrier for electrons between insulators was no better than predicting none.", "caveats": ["By our own rule, a cell is partly crystallised if its cations' strongest Bragg peak is over half a perfect crystal's. Glassy ones have 0.15 to 0.4 of it, and some lie between.", "The hybrid's gaps of these glasses can miss those of real films by about 2 eV either way. Silica's is 9.9 eV against a measured 8.9 (Afanas'ev and Stesmans, 2000), and MgO's barriers on GaN are 2.3 eV for holes and 0.1 for electrons, against a measured 1.2 and 2.8 (Supardan and colleagues, 2019)."], "quench_ps": 13.8, "partly_crystallised": false, "density_g_cm3": 7.915, "optical_permittivity_zz": 3.779, "gap_ev": {"r2scan": 4.652, "hse06": 5.725, "dielectric_dependent_pbe0": 6.618, "dielectric_dependent_pbe0_with_vibrations": 5.947}, "cations": {"Al": {"anions_around": 4.25, "median_bond_angstrom": 1.786}, "Hf": {"anions_around": 6.194, "median_bond_angstrom": 2.095}}, "largest_force_left_ev_angstrom": 0.064, "structure_from_learned_potential": {"lattice_angstrom": [[11.224, 0.0, 0.0], [0.0, 11.224, 0.0], [0.0, 0.0, 11.224]], "sites_fractional": [["O", 0.2688, 0.4002, 0.9009], ["O", 0.7388, 0.2907, 0.972], ["O", 0.0876, 0.5053, 0.735], ["Hf", 0.8318, 0.3313, 0.8053], ["O", 0.6842, 0.0839, 0.5893], ["O", 0.3375, 0.892, 0.3823], ["Hf", 0.9201, 0.9729, 0.0434], ["O", 0.5476, 0.5916, 0.6442], ["O", 0.6887, 0.5791, 0.9982], ["Hf", 0.8946, 0.6588, 0.4109], ["O", 0.723, 0.461, 0.7514], ["O", 0.1309, 0.458, 0.3269], ["O", 0.725, 0.081, 0.1046], ["Al", 0.5737, 0.1901, 0.5737], ["O", 0.4378, 0.4891, 0.4243], ["Hf", 0.9589, 0.1324, 0.3609], ["O", 0.9999, 0.6693, 0.5497], ["Hf", 0.821, 0.0134, 0.7135], ["O", 0.1283, 0.739, 0.8434], ["Hf", 0.6276, 0.0989, 0.2587], ["Hf", 0.0897, 0.8889, 0.2654], ["O", 0.2433, 0.3973, 0.5877], ["Hf", 0.64, 0.4029, 0.0842], ["O", 0.1673, 0.7354, 0.3003], ["O", 0.1003, 0.0191, 0.4023], ["Hf", 0.9156, 0.2848, 0.0702], ["O", 0.086, 0.2824, 0.0069], ["O", 0.07, 0.5512, 0.0477], ["O", 0.8955, 0.4751, 0.4336], ["O", 0.518, 0.2122, 0.9674], ["Hf", 0.1451, 0.5844, 0.2146], ["O", 0.6032, 0.2776, 0.2145], ["Hf", 0.7298, 0.7739, 0.9558], ["O", 0.5408, 0.507, 0.2012], ["Hf", 0.4603, 0.8202, 0.8853], ["O", 0.5095, 0.7479, 0.4757], ["O", 0.3072, 0.9163, 0.8607], ["Hf", 0.4076, 0.3042, 0.8614], ["Al", 0.7605, 0.0053, 0.4762], ["O", 0.2246, 0.9425, 0.159], ["Al", 0.9992, 0.3875, 0.3561], ["Hf", 0.6227, 0.7565, 0.6163], ["Hf", 0.3899, 0.0411, 0.7528], ["Hf", 0.1022, 0.014, 0.5853], ["O", 0.032, 0.2703, 0.4599], ["Hf", 0.0802, 0.3382, 0.6238], ["O", 0.4927, 0.0118, 0.1931], ["O", 0.7938, 0.8513, 0.1128], ["Hf", 0.5744, 0.5471, 0.821], ["Hf", 0.3821, 0.8814, 0.2134], ["Hf", 0.8878, 0.5738, 0.0689], ["Hf", 0.3385, 0.8362, 0.5452], ["O", 0.2968, 0.5506, 0.13], ["O", 0.5324, 0.1787, 0.4162], ["O", 0.2904, 0.6584, 0.6079], ["O", 0.953, 0.6107, 0.2365], ["O", 0.8839, 0.6964, 0.944], ["O", 0.881, 0.353, 0.6304], ["O", 0.6352, 0.7351, 0.802], ["O", 0.9126, 0.4302, 0.9438], ["O", 0.7905, 0.9411, 0.8861], ["O", 0.5065, 0.444, 0.965], ["O", 0.478, 0.188, 0.7006], ["O", 0.9671, 0.035, 0.2042], ["O", 0.4564, 0.4245, 0.7402], ["O", 0.0343, 0.8302, 0.0963], ["Hf", 0.098, 0.1469, 0.861], ["O", 0.8088, 0.4261, 0.1452], ["O", 0.688, 0.9386, 0.3489], ["O", 0.7272, 0.6976, 0.3057], ["O", 0.6149, 0.3397, 0.548], ["O", 0.9171, 0.1394, 0.9644], ["O", 0.0173, 0.2997, 0.7967], ["O", 0.961, 0.2782, 0.2459], ["O", 0.7553, 0.1655, 0.787], ["O", 0.1563, 0.8436, 0.5973], ["O", 0.3402, 0.7806, 0.0436], ["O", 0.0877, 0.9965, 0.9571], ["O", 0.9131, 0.0386, 0.5325], ["O", 0.7826, 0.1336, 0.3687], ["O", 0.2994, 0.0088, 0.6028], ["Hf", 0.7527, 0.4596, 0.5576], ["Hf", 0.1035, 0.4419, 0.908], ["O", 0.9968, 0.0218, 0.7441], ["O", 0.7561, 0.8811, 0.6014], ["O", 0.5413, 0.992, 0.8615], ["O", 0.1374, 0.1735, 0.6645], ["Hf", 0.6587, 0.1142, 0.9414], ["O", 0.4655, 0.7187, 0.2311], ["Hf", 0.1201, 0.6768, 0.6772], ["Hf", 0.5674, 0.6305, 0.3466], ["Hf", 0.549, 0.3571, 0.3699], ["Al", 0.7776, 0.8394, 0.2663], ["O", 0.7531, 0.6426, 0.539], ["O", 0.6725, 0.4781, 0.3884], ["O", 0.9176, 0.8328, 0.3426], ["O", 0.2847, 0.1582, 0.8486], ["Hf", 0.3813, 0.5034, 0.5938], ["O", 0.4654, 0.8582, 0.6818], ["O", 0.4314, 0.6431, 0.8837], ["Hf", 0.1787, 0.8431, 0.9777], ["Hf", 0.4421, 0.6161, 0.0749], ["O", 0.5643, 0.7913, 0.0261]]}, "structure_after_r2scan": {"lattice_angstrom": [[11.087, -0.017, 0.094], [-0.017, 11.56, -0.191], [0.094, -0.191, 11.02]], "sites_fractional": [["O", 0.263, 0.3913, 0.8814], ["O", 0.7418, 0.289, 0.9676], ["O", 0.0871, 0.5096, 0.7319], ["Hf", 0.8338, 0.3288, 0.7979], ["O", 0.6741, 0.0736, 0.592], ["O", 0.3393, 0.8807, 0.3834], ["Hf", 0.9207, 0.982, 0.0481], ["O", 0.5553, 0.5886, 0.6429], ["O", 0.6753, 0.5791, 0.9961], ["Hf", 0.8941, 0.6606, 0.4091], ["O", 0.7276, 0.459, 0.7512], ["O", 0.1263, 0.4579, 0.3078], ["O", 0.7277, 0.087, 0.1049], ["Al", 0.5773, 0.1884, 0.5755], ["O", 0.4384, 0.4867, 0.4286], ["Hf", 0.9588, 0.1341, 0.3683], ["O", 0.9979, 0.6767, 0.5501], ["Hf", 0.8262, 0.0112, 0.7112], ["O", 0.1251, 0.7504, 0.8448], ["Hf", 0.6246, 0.0978, 0.2641], ["Hf", 0.0853, 0.8885, 0.27], ["O", 0.2518, 0.3959, 0.5863], ["Hf", 0.624, 0.3878, 0.0809], ["O", 0.1522, 0.7343, 0.2998], ["O", 0.1019, 0.0208, 0.406], ["Hf", 0.9099, 0.2895, 0.0715], ["O", 0.0833, 0.2917, 0.0094], ["O", 0.0612, 0.5578, 0.0384], ["O", 0.9014, 0.4802, 0.4326], ["O", 0.5252, 0.2273, 0.976], ["Hf", 0.137, 0.5871, 0.2054], ["O", 0.5996, 0.2731, 0.2182], ["Hf", 0.7334, 0.7851, 0.9549], ["O", 0.5335, 0.5009, 0.1986], ["Hf", 0.4614, 0.8177, 0.8856], ["O", 0.507, 0.7382, 0.4787], ["O", 0.3131, 0.9209, 0.8669], ["Hf", 0.4115, 0.3055, 0.8561], ["Al", 0.7577, 0.0001, 0.4763], ["O", 0.2276, 0.9358, 0.1649], ["Al", 0.0002, 0.3855, 0.3531], ["Hf", 0.6266, 0.7536, 0.6165], ["Hf", 0.3974, 0.0401, 0.7608], ["Hf", 0.1141, 0.0132, 0.589], ["O", 0.0426, 0.2747, 0.4537], ["Hf", 0.0897, 0.3342, 0.6216], ["O", 0.493, 0.0082, 0.1942], ["O", 0.7918, 0.8608, 0.1152], ["Hf", 0.58, 0.5471, 0.8224], ["Hf", 0.3884, 0.8748, 0.211], ["Hf", 0.8718, 0.5699, 0.0633], ["Hf", 0.341, 0.8301, 0.5487], ["O", 0.2917, 0.5549, 0.1173], ["O", 0.5276, 0.1783, 0.4194], ["O", 0.2894, 0.6588, 0.6122], ["O", 0.9435, 0.6118, 0.2295], ["O", 0.8752, 0.6906, 0.9412], ["O", 0.8863, 0.3527, 0.6232], ["O", 0.639, 0.7365, 0.8014], ["O", 0.9082, 0.4298, 0.9396], ["O", 0.7986, 0.9418, 0.886], ["O", 0.4979, 0.4456, 0.9611], ["O", 0.4818, 0.19, 0.7078], ["O", 0.9688, 0.0363, 0.213], ["O", 0.4631, 0.4235, 0.7363], ["O", 0.0293, 0.8403, 0.0948], ["Hf", 0.1016, 0.1532, 0.8684], ["O", 0.7938, 0.426, 0.142], ["O", 0.6808, 0.9379, 0.3482], ["O", 0.7221, 0.6967, 0.3048], ["O", 0.6291, 0.331, 0.5467], ["O", 0.9201, 0.1424, 0.9689], ["O", 0.0195, 0.2993, 0.7944], ["O", 0.9465, 0.2759, 0.2494], ["O", 0.7631, 0.1624, 0.7833], ["O", 0.1578, 0.8431, 0.5998], ["O", 0.3397, 0.7788, 0.041], ["O", 0.0934, 0.0067, 0.9625], ["O", 0.9112, 0.0407, 0.5351], ["O", 0.78, 0.1274, 0.374], ["O", 0.3068, 0.0024, 0.6089], ["Hf", 0.7573, 0.4618, 0.5564], ["Hf", 0.1, 0.4442, 0.903], ["O", 0.0039, 0.0264, 0.7458], ["O", 0.7579, 0.879, 0.5976], ["O", 0.5465, 0.9965, 0.8663], ["O", 0.1465, 0.1751, 0.6604], ["Hf", 0.662, 0.1195, 0.942], ["O", 0.4662, 0.7126, 0.2308], ["Hf", 0.1165, 0.6799, 0.6795], ["Hf", 0.5637, 0.6213, 0.3449], ["Hf", 0.5489, 0.3534, 0.3771], ["Al", 0.7713, 0.8357, 0.2683], ["O", 0.7558, 0.6413, 0.5389], ["O", 0.6716, 0.4756, 0.3892], ["O", 0.9113, 0.8326, 0.346], ["O", 0.2903, 0.1555, 0.8564], ["Hf", 0.3827, 0.5084, 0.6003], ["O", 0.4692, 0.8535, 0.6865], ["O", 0.4336, 0.6445, 0.8789], ["Hf", 0.1798, 0.8536, 0.9812], ["Hf", 0.444, 0.6143, 0.0707], ["O", 0.5645, 0.7964, 0.0286]]}, "run_times": ["r²SCAN and HSE06 on the channel's crystal in our DFT code (4 atoms): 11 s on 16 vCPUs (Intel Xeon).", "melt, quench and vibrations of the glass with PET-MAD, 6 runs (103 atoms): 2,058 to 2,235 s each on 4 vCPUs (AMD EPYC).", "r²SCAN relaxation of the glass in our DFT code, 6 runs (103 atoms): 117 to 565 s each on 16 vCPUs (AMD EPYC, Intel Xeon).", "levels of the glass in our DFT code, once with HSE06 and twice with dielectric-dependent PBE0, 6 runs (103 atoms): 446 to 1,844 s each on 16 vCPUs (AMD EPYC, Intel Xeon).", "melt and quench of the insulator on the channel with PET-MAD, 10 runs (286 atoms): 1,303 to 2,314 s each on 16 vCPUs (AMD EPYC).", "r²SCAN relaxation of the stack in our DFT code, 10 runs (376 atoms): 416 to 977 s each on 16 vCPUs (AMD EPYC)."]}